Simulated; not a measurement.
{"material": "amorphous SiO₂/largely crystalline HfO₂ with an oxide layer of Eu", "family": "dipole layers between amorphous silica and largely crystalline hafnia", "design": {"dopant": "Eu", "codopant": null, "share": 50}, "added_cations_1e14_per_cm2": {"Eu": 7.26}, "method": "Learned potentials made this structure. NEP89 quenched the two films, and PET-MAD relaxed them, and then, with every mass set to 25 u, melted the middle of the stack at 5000 K, held it at 3200 K for 4.5 ps, cooled it to 1400 K in 9 ps and then to 100 K, and relaxed it. r²SCAN in VASP at 420 eV (PAW, Γ point, dipole correction) then relaxed it for up to 12 steps, towards 0.12 eV/Å. Atoms tagged 0 stayed where the potentials put them, and those tagged 2 moved as one body. A threshold shift is the vacuum step of a blank, which is the same stack with a layer of HfO₂, less this stack's. The learned potential is poor for open 4f shells, so it melted Y in place of Eu, and only the DFT relaxation tells the two apart. There Eu is trivalent, with its 4f electrons held in the core, so their levels are left out of the gap. Our DFT code has no PAW file of Eu, Gd or Yb with 4f in the core, so VASP calculated these cells. The undoped ones are our DFT code's.", "check_against_measurements": "This method missed its check: for six elements, differences between mean shifts were 0.32 V off, where 0.25 was allowed and predicting no change gives 0.44. That supports a large change's direction, and not its size. The other quantities are unchecked. No measured shift was compared for Eu.", "limits": "There is no silicon channel, gate metal or fixed charge, and the layer was put at the interface by hand. The potentials have no explicit long-range electrostatics. PET-MAD's energies favour large dipoles more than r²SCAN's do, so it probably exaggerates differences between layers. The slab's free faces can set its gap. The melt's height is fixed by an assumed volume for each oxide, which the added thickness mostly repeats.", "note": "This is one small glass. Its step scatters from glass to glass by 0.6 to 1.2 V, depending on the layer, so only the mean of many is a prediction. A state's shares are of its weight inside VASP's PAW spheres, and another division would give other shares.", "zero_of_the_shifts": "The blank only adds HfO₂ to HfO₂, which should shift nothing, yet its vacuum step lies 0.26 ± 0.05 V from that of the stack with no layer, for an unknown cause. So the zero of these shifts is unsure by about that much, and those from the blank were mostly more negative than the measured ones.", "threshold_shift_of_all_cells_V": {"mean": -0.406, "standard_error": 0.071, "cells": 128, "mean_from_the_stack_with_no_layer": -0.141}, "r2SCAN": {"vacuum_step_hafnia_less_silica_eV": -0.669, "slab_gap_eV": 3.81, "highest_filled_state_shares": {"O": 0.89, "Si": 0.0, "Hf": 0.06, "Eu": 0.04}, "lowest_empty_state_shares": {"O": 0.14, "Si": 0.0, "Hf": 0.85, "Eu": 0.01}, "threshold_shift_V": -1.006, "largest_force_left_eV_per_angstrom": 0.125, "dopants": {"Eu": {"effective_coordination_number": 5.41, "oxygen_bond_angstrom": 2.321, "share_of_its_oxygens_on_Si": 0.33, "share_of_its_oxygens_on_Hf": 0.75}}, "Si_O_Si_bridges": 41, "oxygens_on_one_Si": 14, "O_O_bonds": 0}, "structure_from_the_learned_potentials": {"cell_angstrom": [10.5, 10.5, 30.0], "elements": "O O O Si O O O Si Si Si O O O O Si O O O O O O O O O O Si Si O O O Si Si O Si O O Si O O O Si Si Si O Si O O Si O O O O O O O O Si O Si O O Si Si O Si O Si Si O Si O O O Hf O O Hf O O Hf O O O Hf O O Hf Hf Hf O O Hf Hf O O O Hf Hf O O O O O O O Hf O Hf Hf Hf O O O O O O O Hf O O Hf O O Hf O Hf O O O Hf Hf O Hf O O O O O O O O Hf Hf O O O O O Eu O O Eu Eu Eu O O Eu O Eu Eu Eu O O O", "tags": "10011101101011011000001010011010111000100000101001110010001011000011011122122111111212222111221121222212211112121222111122112111111121211222212111111111111111111111", "positions_angstrom": [[8.511, 6.584, 18.952], [8.244, 7.063, 5.4], [1.873, 1.411, 7.219], [3.625, 3.969, 12.352], [4.846, 9.93, 16.858], [2.672, 6.139, 10.255], [1.326, 9.439, 7.488], [6.868, 5.906, 11.08], [9.791, 2.7, 9.841], [7.905, 9.722, 8.695], [6.389, 1.606, 11.79], [9.821, 8.393, 6.678], [7.894, 6.689, 12.012], [3.627, 5.598, 12.601], [4.308, 3.884, 6.608], [9.118, 4.435, 17.335], [6.147, 2.481, 9.467], [9.495, 9.501, 9.024], [7.973, 9.884, 5.484], [5.726, 4.216, 5.884], [7.394, 2.097, 5.752], [3.8, 10.243, 7.713], [0.105, 2.367, 16.153], [7.485, 3.846, 7.801], [7.35, 5.863, 9.529], [7.238, 3.66, 6.188], [0.405, 1.994, 6.968], [10.499, 2.04, 13.537], [6.709, 4.342, 11.591], [1.698, 5.361, 7.955], [3.79, 6.63, 11.315], [2.68, 9.256, 8.336], [4.118, 3.755, 10.822], [2.009, 8.982, 11.522], [8.552, 1.82, 10.376], [7.784, 0.582, 7.814], [1.443, 4.853, 6.424], [3.001, 4.612, 5.914], [2.217, 3.354, 12.759], [8.394, 4.509, 5.41], [8.338, 4.94, 8.659], [3.43, 1.327, 7.608], [1.965, 6.646, 8.894], [0.536, 7.417, 8.951], [9.218, 8.631, 15.722], [4.382, 4.26, 8.212], [9.359, 4.252, 9.685], [0.031, 8.687, 8.08], [7.431, 8.528, 7.656], [2.339, 9.503, 9.958], [1.76, 10.11, 12.626], [10.369, 9.512, 16.536], [0.649, 3.451, 6.331], [0.347, 5.81, 5.621], [6.998, 10.249, 9.957], [4.195, 2.248, 6.521], [9.213, 5.822, 5.936], [9.158, 5.789, 7.563], [6.394, 3.05, 12.504], [9.852, 1.128, 6.088], [9.002, 7.111, 16.339], [0.577, 3.203, 12.573], [8.248, 0.815, 6.26], [3.086, 7.684, 8.275], [8.273, 8.459, 6.241], [10.147, 2.132, 8.363], [4.24, 0.111, 15.467], [4.674, 3.176, 9.413], [3.798, 1.894, 9.08], [7.004, 1.372, 10.303], [0.811, 7.895, 11.598], [5.366, 6.579, 10.98], [9.218, 1.066, 22.325], [5.295, 9.903, 23.026], [7.157, 4.814, 15.648], [4.021, 2.76, 24.223], [5.494, 6.224, 22.713], [6.514, 9.353, 21.311], [9.57, 7.852, 21.845], [2.058, 4.413, 20.49], [3.496, 4.556, 19.145], [0.272, 4.813, 19.696], [3.728, 9.556, 19.728], [2.914, 7.786, 23.969], [10.327, 4.592, 13.078], [1.126, 4.436, 22.53], [5.388, 2.69, 22.683], [7.848, 1.024, 23.861], [0.457, 6.433, 22.513], [8.639, 0.455, 18.002], [4.277, 9.443, 14.391], [2.311, 8.086, 19.964], [2.674, 4.439, 23.832], [3.475, 9.741, 24.418], [9.113, 3.969, 22.083], [7.331, 6.698, 21.692], [0.056, 2.634, 22.79], [2.753, 0.862, 20.451], [6.094, 8.172, 23.514], [6.943, 6.011, 24.21], [3.88, 4.344, 22.187], [6.409, 4.409, 22.306], [1.651, 2.485, 21.032], [8.808, 9.545, 23.823], [1.22, 8.381, 23.06], [7.56, 8.107, 20.167], [7.828, 2.173, 16.294], [9.309, 2.373, 17.798], [3.497, 5.58, 16.991], [8.069, 7.645, 23.384], [3.306, 1.809, 18.876], [9.217, 2.693, 24.342], [1.25, 9.937, 20.522], [1.543, 2.769, 24.395], [1.645, 6.195, 24.274], [1.198, 0.778, 22.854], [5.553, 6.998, 16.832], [6.858, 0.37, 16.816], [3.277, 7.186, 18.482], [2.755, 6.997, 15.807], [10.306, 9.874, 22.261], [3.948, 7.814, 22.311], [0.695, 8.067, 18.797], [5.671, 3.498, 15.329], [6.232, 0.08, 24.6], [4.996, 8.41, 18.307], [0.607, 1.3, 18.484], [8.51, 2.61, 19.643], [4.309, 3.397, 16.885], [10.329, 9.977, 18.633], [5.043, 3.142, 18.85], [5.425, 2.461, 20.655], [7.98, 4.337, 23.708], [1.922, 6.442, 21.062], [6.511, 0.962, 22.296], [1.726, 4.686, 17.031], [9.105, 9.78, 20.282], [6.742, 2.776, 24.191], [9.373, 6.07, 23.72], [3.898, 0.964, 22.347], [4.099, 6.052, 24.232], [7.3, 5.958, 17.282], [2.774, 1.16, 23.994], [5.401, 1.303, 15.362], [5.895, 7.19, 19.557], [9.907, 8.55, 14.225], [0.419, 2.776, 10.994], [3.404, 8.072, 11.942], [2.115, 2.418, 17.067], [7.824, 9.454, 15.719], [4.519, 5.135, 15.166], [9.09, 3.506, 14.966], [0.811, 0.157, 14.453], [8.272, 4.659, 20.153], [6.792, 9.398, 18.579], [4.869, 3.288, 13.21], [9.899, 6.895, 12.743], [7.254, 3.016, 13.828], [7.22, 0.799, 20.088], [0.08, 6.044, 17.826], [4.249, 7.302, 14.471], [6.509, 4.572, 18.549], [2.719, 0.769, 15.606], [6.114, 1.535, 18.308]]}, "structure_after_r2SCAN": {"cell_angstrom": [10.5, 10.5, 30.0], "elements": "O O O Si O O O Si Si Si O O O O Si O O O O O O O O O O Si Si O O O Si Si O Si O O Si O O O Si Si Si O Si O O Si O O O O O O O O Si O Si O O Si Si O Si O Si Si O Si O O O Hf O O Hf O O Hf O O O Hf O O Hf Hf Hf O O Hf Hf O O O Hf Hf O O O O O O O Hf O Hf Hf Hf O O O O O O O Hf O O Hf O O Hf O Hf O O O Hf Hf O Hf O O O O O O O O Hf Hf O O O O O Eu O O Eu Eu Eu O O Eu O Eu Eu Eu O O O", "tags": "10011101101011011000001010011010111000100000101001110010001011000011011122122111111212222111221121222212211112121222111122112111111121211222212111111111111111111111", "positions_angstrom": [[8.965, 6.629, 18.94], [8.244, 7.063, 5.4], [1.873, 1.411, 7.219], [3.729, 3.948, 12.352], [5.254, 9.906, 16.881], [2.677, 6.133, 10.251], [1.326, 9.439, 7.488], [6.897, 5.931, 11.074], [9.822, 2.701, 9.844], [7.905, 9.722, 8.695], [6.476, 1.638, 11.829], [9.821, 8.393, 6.678], [7.89, 6.733, 12.026], [3.657, 5.579, 12.59], [4.308, 3.884, 6.608], [9.584, 4.36, 17.374], [6.164, 2.444, 9.469], [9.495, 9.501, 9.024], [7.973, 9.884, 5.484], [5.726, 4.216, 5.884], [7.394, 2.097, 5.752], [3.8, 10.243, 7.713], [0.567, 2.282, 16.111], [7.485, 3.846, 7.801], [7.382, 5.897, 9.523], [7.238, 3.66, 6.188], [0.405, 1.994, 6.968], [10.595, 2.079, 13.488], [6.766, 4.357, 11.549], [1.698, 5.361, 7.955], [3.807, 6.617, 11.303], [2.68, 9.256, 8.336], [4.185, 3.76, 10.812], [2.095, 9.045, 11.53], [8.597, 1.807, 10.382], [7.784, 0.582, 7.814], [1.443, 4.853, 6.424], [3.001, 4.612, 5.914], [2.336, 3.29, 12.737], [8.394, 4.509, 5.41], [8.338, 4.94, 8.659], [3.43, 1.327, 7.608], [1.965, 6.646, 8.894], [0.536, 7.417, 8.951], [9.54, 8.552, 15.777], [4.382, 4.26, 8.212], [9.359, 4.244, 9.676], [0.031, 8.687, 8.08], [7.431, 8.528, 7.656], [2.392, 9.532, 9.951], [1.953, 10.182, 12.636], [10.692, 9.317, 16.682], [0.649, 3.451, 6.331], [0.347, 5.81, 5.621], [7.022, 10.248, 9.971], [4.195, 2.248, 6.521], [9.213, 5.822, 5.936], [9.158, 5.789, 7.563], [6.512, 3.094, 12.521], [9.852, 1.128, 6.088], [9.32, 6.976, 16.244], [0.696, 3.218, 12.518], [8.248, 0.815, 6.26], [3.086, 7.684, 8.275], [8.273, 8.459, 6.241], [10.147, 2.132, 8.363], [4.63, 0.117, 15.504], [4.701, 3.161, 9.408], [3.798, 1.894, 9.08], [7.044, 1.367, 10.332], [0.873, 7.987, 11.578], [5.38, 6.566, 10.967], [9.825, 1.041, 22.414], [5.901, 9.877, 23.114], [7.42, 4.706, 15.855], [4.627, 2.735, 24.312], [6.1, 6.198, 22.802], [6.936, 9.327, 21.346], [10.204, 7.847, 21.982], [2.57, 4.407, 20.568], [3.977, 4.552, 19.21], [0.814, 4.869, 19.768], [4.19, 9.536, 19.8], [3.52, 7.76, 24.058], [10.513, 4.639, 13.004], [1.733, 4.411, 22.619], [5.994, 2.665, 22.772], [8.454, 0.998, 23.95], [1.063, 6.407, 22.602], [9.067, 0.401, 18.051], [4.649, 9.472, 14.397], [2.772, 8.083, 20.052], [3.28, 4.414, 23.921], [4.081, 9.715, 24.507], [9.725, 3.93, 22.183], [7.906, 6.733, 21.756], [0.662, 2.609, 22.878], [3.292, 0.833, 20.594], [6.7, 8.146, 23.603], [7.549, 5.985, 24.299], [4.487, 4.318, 22.276], [7.015, 4.383, 22.395], [2.164, 2.468, 21.1], [9.414, 9.519, 23.912], [1.826, 8.356, 23.149], [7.979, 8.095, 20.206], [8.351, 2.015, 16.251], [9.781, 2.284, 17.772], [3.94, 5.617, 17.088], [8.676, 7.62, 23.473], [3.826, 1.79, 19.026], [9.823, 2.668, 24.431], [1.744, 9.956, 20.613], [2.15, 2.744, 24.484], [2.251, 6.169, 24.363], [1.804, 0.752, 22.943], [5.902, 6.912, 16.967], [7.273, 0.358, 16.873], [3.713, 7.192, 18.568], [3.024, 7.011, 15.967], [10.912, 9.848, 22.35], [4.554, 7.788, 22.4], [1.155, 8.06, 18.932], [5.912, 3.555, 15.336], [6.838, 0.055, 24.689], [5.417, 8.421, 18.368], [1.034, 1.233, 18.487], [9.104, 2.567, 19.644], [4.776, 3.491, 17.0], [10.749, 9.92, 18.71], [5.546, 3.151, 18.954], [6.003, 2.464, 20.734], [8.587, 4.311, 23.797], [2.494, 6.421, 21.142], [7.118, 0.936, 22.385], [2.2, 4.662, 17.102], [9.561, 9.692, 20.333], [7.348, 2.75, 24.28], [9.979, 6.044, 23.809], [4.504, 0.938, 22.436], [4.706, 6.026, 24.321], [7.656, 5.938, 17.416], [3.38, 1.134, 24.082], [5.748, 1.348, 15.426], [6.357, 7.172, 19.577], [10.198, 8.61, 14.269], [0.5, 2.795, 10.942], [3.45, 8.067, 11.932], [2.586, 2.398, 17.177], [8.151, 9.374, 15.819], [4.798, 5.188, 15.168], [9.383, 3.55, 15.014], [1.055, 0.28, 14.546], [8.885, 4.637, 20.21], [7.184, 9.414, 18.63], [4.984, 3.316, 13.22], [9.962, 6.948, 12.759], [7.423, 3.156, 13.814], [7.726, 0.798, 20.139], [0.56, 6.1, 17.774], [4.346, 7.324, 14.392], [7.006, 4.56, 18.715], [3.106, 0.75, 15.653], [6.599, 1.597, 18.31]]}, "run_times": ["melt and quench of 2 cells with the learned potential PET-MAD, 64 runs (164 atoms): 2,331 to 5,099 s each on 4 vCPUs (AMD EPYC, Intel Xeon).", "r²SCAN relaxation in VASP, 128 runs (164 atoms): 930 to 4,250 s each on 16 vCPUs (AMD EPYC, Intel Xeon).", "HSE06 single point in VASP, 4 runs (164 atoms): 1,273 to 1,551 s each on 16 vCPUs (AMD EPYC)."]}